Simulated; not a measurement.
{"material": "amorphous Zr₈₈Ti₁₂ oxide", "family": "amorphous high-κ oxides", "design": {"base": "Zr", "second": "Ti", "second_percent": 12, "third": null, "third_percent": 0, "fourth": null, "fourth_percent": 0, "nitrogen": 0}, "nominal_atomic_percent": {"O": 66.67, "Ti": 4.0, "Zr": 29.33}, "method": "One cell of this glass, which learned potentials quenched from the melt and DFT then relaxed. One cell's values scatter about the glass's. Springs kept the hot anions from pairing. So fast a quench leaves more disorder than a real glass has, and the composition may really crystallise or unmix. VASP then calculated the cells in r²SCAN+rVV10 at one k-point, without spin. A cell counts as relaxed if no force is over 0.15 eV/Å. A learned potential proposes how the ions follow a strain or a field, and directions in which it slides are pinned. That can leave one cell's modulus a fifth too high. The moduli are Voigt's averages, an upper bound. Neighbours are counted within 1.32 times the cation's usual distance to its three nearest anions, and their means are over the cations. The mean bond length averages each kind of bond's median. The formation energy is from the elements' crystals and molecules, whose runs had their own cutoff and k-meshes, with no correction. The electrons' responses are plain r²SCAN's. The spectrum is of independent electrons on a finer mesh, with the empty bands raised by HSE06's shift. Tauc's line is fitted where α is 30,000 to 200,000 per cm, and no gap is given where it ends well below the cells' lowest transitions. The index is at 633 nm, from ε∞ in a finite field, with that spectrum's dispersion.", "check_against_measurements": {"summary": "Against measurements on dense films and bulk glasses of oxides and oxynitrides, this method's mean error, and its root-mean-square error in a change, were: density 1% low and 5% (45 cases); Young's modulus 18% low and 21% (29 cases); index 1% high and 3% (34 cases); dielectric constant κ 3% low and 37% (76 cases); Tauc gap 13% low and 23% (31 cases, and 1 with no value). Over amorphous materials of all sorts, they were 1% high and 2% for 50 bond lengths, and 1% high and 13% for 53 coordination numbers. No formation energy or thermal conductivity was compared.", "properties": {"density": {"bar": "met", "least_change_taken_as_resolved": "12%"}, "Young's modulus": {"bar": "missed, with an error in a change of 21% (23% among films), against a bar of 11% and 64% for predicting no change", "least_change_taken_as_resolved": "26%"}, "refractive index": {"bar": "missed, with an error in a change of 4.1% among films, against a bar of 3.5% and 19% for predicting no change", "least_change_taken_as_resolved": "7%"}, "dielectric constant κ": {"bar": "missed, with an error in a change of 37% (45% among films), against a bar of 15% and 90% for predicting no change", "least_change_taken_as_resolved": "57%"}, "Tauc gap": {"bar": "missed, with an error in a change of 23%, against a bar of 9% and 39% for predicting no change", "least_change_taken_as_resolved": "26%"}, "mean bond length": {"bar": "missed, with an error in a change of 2.7% among films, against a bar of 2% and 22% for predicting no change", "least_change_taken_as_resolved": "4%"}, "mean coordination number": {"bar": "missed, with an error in a change of 13% (15% among films), against a bar of 10% and 69% for predicting no change", "least_change_taken_as_resolved": "17%"}}}, "known_limit": "In the comparison with measurements, five of nine films with much La or Zr had a calculated κ of 1.6 to 1.8 times the measured one, though two of LaLuO₃ had a third too little. So a rise in κ that comes from adding either may not be real.", "atoms_in_the_cell": {"O": 66, "Ti": 4, "Zr": 29}, "density_g_per_cm3": 5.26, "youngs_modulus_gpa": 125.039, "mean_coordination": 6.364, "mean_bond_length_angstrom": 2.116, "formation_energy_ev_per_atom": -3.598, "bulk_modulus_gpa": 115.117, "shear_modulus_gpa": 47.4, "failures": [], "structure_from_the_learned_potential": {"cubic_cell_side_angstrom": 10.718, "positions_angstrom": {"O": [[7.077, 6.918, 7.388], [2.877, 8.31, 10.258], [8.881, 10.631, 7.207], [7.041, 8.057, 0.303], [3.497, 0.249, 8.465], [6.142, 2.384, 8.206], [9.877, 9.266, 5.408], [6.457, 3.026, 0.268], [9.182, 3.917, 2.269], [5.067, 4.616, 7.28], [9.483, 5.814, 10.115], [3.786, 3.762, 9.515], [10.008, 1.288, 1.653], [1.197, 4.668, 10.36], [3.826, 1.431, 0.616], [2.266, 1.791, 3.533], [8.206, 8.679, 3.411], [8.963, 8.35, 8.855], [5.755, 8.558, 3.267], [1.906, 4.83, 5.851], [9.137, 6.863, 6.021], [9.604, 3.325, 10.605], [1.643, 8.673, 7.131], [0.032, 8.674, 2.77], [5.622, 6.13, 1.56], [5.427, 6.084, 9.551], [0.415, 7.763, 10.54], [1.631, 1.696, 10.187], [4.331, 5.867, 4.245], [5.596, 0.843, 5.873], [7.021, 0.608, 1.532], [3.096, 6.329, 8.099], [4.466, 8.117, 6.002], [3.628, 7.6, 1.809], [1.342, 3.32, 8.109], [9.197, 9.631, 0.55], [8.387, 1.026, 10.165], [4.929, 0.564, 3.404], [0.195, 0.259, 3.823], [4.952, 8.475, 8.591], [0.472, 6.059, 7.935], [10.13, 1.833, 8.516], [7.853, 4.369, 8.496], [7.355, 5.655, 3.479], [6.893, 3.021, 2.913], [6.647, 10.531, 8.617], [4.839, 3.158, 4.6], [1.021, 10.294, 9.099], [10.077, 5.28, 4.293], [1.099, 3.404, 1.868], [3.304, 2.37, 6.741], [2.403, 8.868, 3.653], [8.252, 0.494, 3.972], [3.255, 10.391, 5.771], [4.216, 3.625, 1.844], [0.841, 7.269, 5.072], [10.191, 2.604, 4.453], [9.122, 6.783, 1.731], [6.753, 9.315, 6.018], [7.157, 4.559, 5.659], [9.739, 4.426, 6.764], [8.036, 2.191, 6.141], [0.983, 6.354, 2.196], [5.008, 9.75, 0.242], [0.839, 0.631, 6.261], [1.429, 10.194, 0.972]], "Ti": [[9.306, 7.599, 10.468], [8.094, 5.402, 6.986], [0.566, 2.052, 3.06], [0.375, 5.679, 6.038]], "Zr": [[4.039, 7.767, 3.924], [1.308, 9.39, 5.311], [8.592, 3.926, 4.214], [10.528, 0.575, 10.334], [3.627, 1.452, 4.902], [4.838, 7.626, 0.076], [1.683, 8.165, 1.576], [5.311, 1.803, 1.87], [10.555, 5.072, 1.192], [6.535, 10.21, 4.248], [5.027, 6.819, 7.491], [5.999, 2.919, 6.256], [2.997, 10.501, 10.411], [7.997, 1.407, 8.185], [7.19, 7.217, 2.255], [2.949, 4.324, 7.492], [4.834, 9.978, 7.173], [2.606, 3.265, 0.417], [1.574, 7.609, 8.712], [7.037, 10.085, 10.549], [5.815, 4.094, 9.39], [9.468, 10.16, 2.562], [9.879, 7.278, 3.919], [8.252, 2.508, 1.12], [9.64, 0.808, 5.516], [5.428, 4.698, 3.116], [8.447, 8.594, 6.913], [1.695, 1.301, 7.92], [10.325, 4.153, 8.889]]}}, "structure_relaxed_by_dft": {"cubic_cell_side_angstrom": 10.711, "positions_angstrom": {"O": [[7.051, 6.943, 7.404], [2.869, 8.303, 10.266], [8.888, 10.657, 7.225], [7.049, 8.035, 0.303], [3.528, 0.263, 8.488], [6.116, 2.376, 8.212], [9.847, 9.275, 5.406], [6.456, 2.995, 0.273], [9.223, 3.86, 2.328], [5.049, 4.63, 7.286], [9.475, 5.824, 10.072], [3.772, 3.751, 9.513], [10.021, 1.278, 1.637], [1.156, 4.599, 10.292], [3.776, 1.412, 0.661], [2.27, 1.823, 3.52], [8.191, 8.704, 3.387], [8.912, 8.382, 8.879], [5.766, 8.554, 3.267], [1.928, 4.834, 5.841], [9.086, 6.89, 6.038], [9.519, 3.369, 10.605], [1.67, 8.652, 7.105], [0.046, 8.609, 2.824], [5.638, 6.109, 1.56], [5.416, 6.077, 9.551], [0.394, 7.769, 10.527], [1.63, 1.664, 10.132], [4.39, 5.865, 4.271], [5.599, 0.859, 5.854], [7.002, 0.58, 1.548], [3.09, 6.344, 8.117], [4.477, 8.149, 5.993], [3.654, 7.616, 1.82], [1.328, 3.275, 8.033], [9.201, 9.612, 0.564], [8.383, 0.997, 10.174], [4.922, 0.563, 3.398], [0.225, 0.268, 3.815], [4.941, 8.483, 8.585], [0.479, 6.056, 7.905], [10.087, 1.872, 8.527], [7.823, 4.348, 8.48], [7.395, 5.659, 3.487], [6.905, 3.013, 2.922], [6.653, 10.52, 8.593], [4.85, 3.154, 4.568], [1.026, 10.24, 9.061], [10.074, 5.303, 4.296], [1.092, 3.391, 1.838], [3.368, 2.397, 6.732], [2.42, 8.867, 3.663], [8.286, 0.509, 3.942], [3.23, 10.43, 5.811], [4.223, 3.631, 1.824], [0.814, 7.266, 5.062], [10.225, 2.608, 4.492], [9.131, 6.766, 1.733], [6.76, 9.338, 5.978], [7.126, 4.58, 5.67], [9.7, 4.453, 6.734], [8.021, 2.215, 6.116], [1.098, 6.271, 2.045], [5.017, 9.749, 0.23], [0.816, 0.624, 6.27], [1.373, 10.182, 0.959]], "Ti": [[9.28, 7.582, 10.475], [8.061, 5.426, 6.999], [0.565, 2.062, 3.061], [0.395, 5.677, 6.012]], "Zr": [[4.059, 7.759, 3.93], [1.297, 9.383, 5.303], [8.603, 3.91, 4.271], [10.532, 0.515, 10.322], [3.634, 1.461, 4.882], [4.837, 7.624, 0.074], [1.685, 8.124, 1.591], [5.307, 1.793, 1.853], [10.517, 5.044, 1.169], [6.554, 10.229, 4.199], [5.003, 6.826, 7.482], [5.965, 2.93, 6.262], [2.99, 10.481, 10.407], [7.995, 1.439, 8.2], [7.185, 7.208, 2.258], [2.933, 4.332, 7.521], [4.849, 9.99, 7.165], [2.598, 3.236, 0.42], [1.544, 7.631, 8.718], [7.049, 10.062, 10.528], [5.805, 4.079, 9.402], [9.516, 10.136, 2.559], [9.776, 7.298, 3.997], [8.256, 2.487, 1.155], [9.627, 0.819, 5.518], [5.445, 4.68, 3.123], [8.408, 8.635, 6.938], [1.742, 1.273, 7.897], [10.311, 4.117, 8.861]]}}, "run_times": ["melt and quench on the learned potential PET-MAD-S 1.6 (with VASP's single points, to correct its pressure), 6 runs (99 atoms): 3,525 to 5,193 s each on 4 vCPUs (Intel Xeon).", "r²SCAN+rVV10 relaxation in VASP, 6 runs (99 atoms): 268 to 583 s each on 16 vCPUs (AMD EPYC, Intel Xeon).", "r²SCAN response to a field in VASP, 4 runs (99 atoms): 1,448 to 2,965 s each on 16 vCPUs (AMD EPYC).", "r²SCAN+rVV10 force constants in VASP, 4 runs (99 atoms): 513 to 1,031 s each on 16 vCPUs (AMD EPYC, Intel Xeon).", "r²SCAN+rVV10 elastic constants in VASP, 6 runs (99 atoms): 944 to 2,569 s each on 16 vCPUs (AMD EPYC, Intel Xeon).", "HSE06 levels in VASP, 4 runs (99 atoms): 163 to 235 s each on 16 vCPUs (AMD EPYC, Intel Xeon).", "r²SCAN optical spectrum in VASP, 4 runs (99 atoms): 522 to 876 s each on 16 vCPUs (AMD EPYC, Intel Xeon)."]}